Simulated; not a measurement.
{"formula": "ScAuGe", "space_group": "Pnma", "property": "band gap", "method": {"name": "HSE06, without phonons or spin–orbit coupling, but for the values that name the coupling", "program": "dft", "known_error": "In our tests HSE06 closed several narrow gaps, of up to 0.3 eV, and an optical one of 0.75 eV. A zero can also be false where the real crystal has a lower symmetry."}, "caution": "The crystal's structure or ground state is in some doubt; see the notes after the results.", "values": {"band_gap_eV": 0.0, "band_gap_with_spin_orbit_eV": 0.0}, "structure": {"cell": {"a": 6.81, "b": 4.095, "c": 7.821}, "sites": [["Sc", "4c", 0.0295, 0.25, 0.1844], ["Au", "4c", 0.1482, 0.25, 0.5613], ["Ge", "4c", 0.2399, 0.25, 0.8783]], "relaxed_in": "r²SCAN", "starting_structure": "a calculated one from the Open Quantum Materials Database"}, "ground_state": {"method": "r²SCAN", "program": "dft", "energy_above_hull_meV_per_atom": 27, "band_gap_eV": 0.0, "band_gap_with_spin_orbit_eV": 0.0, "magnetic_order": "none"}, "notes_on_the_results": {"notes": ["The valence and conduction bands overlap, by at least 0.21 eV.", "When HSE06 is made self-consistent with spin–orbit coupling, any gap is still under 0.05 eV.", "The remaining notes are on the crystal's structure and ground state.", "The crystal lies 27 meV per atom above another structure of this formula, a measured one (COD 1510169) in space group P6_3mc.", "The ground state's bands, in r²SCAN, touch or overlap only slightly, and that functional can close a real gap."]}, "run_times": {"this_property": ["HSE06 single point with band energies (12 atoms, 72 k-points, bands at 7 k-points): 76 s on 16 vCPUs (Intel Xeon).", "HSE06+SOC single point with band energies (12 atoms, 72 k-points, bands at 2 k-points): 5.5 min on 32 vCPUs (Intel Xeon).", "Together these used 3.3 vCPU-hours."]}}